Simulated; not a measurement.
{"step": "SiBr3CH3* → SiBr3* + CH3*", "face": "TiSi(210)", "about": "Part of a network of reactions for the thermal atomic layer deposition of TiSi on itself. The slab was cut from the crystal at rev-vdW-DF2's lattice (a = 6.520, b = 3.632, c = 4.994 Å), and is 8.2 Å thick, with its lowest 56% of atoms held and Si outermost. In rev-vdW-DF2 it had the lowest surface energy of 38 endings of 9 low-index faces that aren't polar, each in its smallest cell, at chemical potentials midway between those of the film's equilibria with its two neighbouring solids. In rev-vdW-DF2's tests of this slab with Cl, CO and an adatom, a finer k-mesh than the energies' moved an energy of adsorption by up to 0.005 eV (0.3%), a wider cell (where the site was the same) by 0.006 eV (0.4%), and more held layers by 0.03 eV (1.6%), where the percentages are of those energies' mean size.", "method": "Plane-wave PAW DFT in our DFT code. rev-vdW-DF2 made the structures and vibrations, from starts that learned potentials proposed, and r²SCAN+rVV10, optB88-vdW and RPBE are single points on those structures. optB88-vdW is close kin to rev-vdW-DF2, so their agreement shows little, and RPBE has no dispersion, so it binds large fragments too weakly. A star marks what is adsorbed. Each fragment is alone in its cell on a clean face, where a film that grows is crowded and rough. Energies are electronic, with no zero-point energy unless they say so. The slab is Ti32Si32, with its lowest 36 atoms held, in a cell of 0.97 nm² by 27.5 Å, with a dipole correction. Its k-mesh is 2×2 shifted for structures and 3×3 shifted for energies, which are extrapolated from a Gaussian smearing of 0.2 eV. Each energy had a search for lower electronic states. rev-vdW-DF2's also tested for a magnet, and the other methods have spin only where it found one. Wavenumbers are with the slab held still, so by the reduced mass the stretch of a bond to one of its atoms is too low, by up to about half where that atom is much the lighter. Reactants and products are each at their lowest found, and apart, from runs that aren't among those timed here. For a metal complex that any cycle doses, a whole silane, H2, O2, O3 and N2O, that is only among the forms in which it lands from the gas. Free molecules and solids were relaxed in rev-vdW-DF2 too, in cells and meshes of their own, and each method has one cutoff for them and the slab. Atoms count as bonded within 1.22 times the sum of their covalent radii plus 0.1 Å, and hollows of different stacking aren't told apart.", "search": "The learned potential PET-MAD began 36 scans and 80 guesses with the bonds half made, and refined the lowest. Another learned potential climbed from 32 copies of the lowest tops. DFT tried 2 of the lowest paths, and a lower one may exist. Moves between sites and conformers are taken to be faster than the step. One calculator jumped between all these structures, which is the likely cause of any warning on its trajectory's energy.", "known_errors": ["Against 15 barriers of small molecules on Ru, Rh, Ir and NiAl, derived from measurements (three are those of functionals that match molecular beams, one of them RPBE), the mean absolute error was 0.41 eV (46% of the mean size) in rev-vdW-DF2, 0.50 (55%) in r²SCAN+rVV10, 0.35 (39%) in optB88-vdW and 0.16 (18%) in RPBE. On average rev-vdW-DF2 put the 7 from the gas 0.56 eV (77%) too low, the 5 splittings on the surface 0.29 eV (31%) too low and the 3 recombinations 0.28 eV (22%) too high. In rev-vdW-DF2, 29 differences between them of over 0.2 eV (0.87 on average) were 58% off, and 86% had the right sign. So rev-vdW-DF2 missed our pass mark (0.2 eV and 25%, with differences under 50% off and 85% right in sign). RPBE met it. Trends between faces are barely tested. No measured case had a halogen, a precursor or a large ligand, or was on Mo or a silicide.", "A random 162 steps were searched again on PET-MAD alone, about three times as hard and from another seed. In rev-vdW-DF2 its top was over 0.1 eV lower (about 14% of a typical barrier) in 24, and that much higher in 11. Only 10 of the lower ones were converged saddles that lead to the products, and those were at most 0.5 eV lower.", "As a test of the program alone, VASP made r²SCAN+rVV10 single points on the same structures for 1099 steps of smaller fragments without spin. Its barriers differed from our DFT code's by a mean 0.004 eV (0.6% of their mean size), and by at most 0.03."], "outcome": "On the lowest proposed path DFT couldn't converge this step's saddle, so the barrier is only an estimate, which may be too high or too low. The top is no stationary point: DFT relaxed it with its reacting coordinates held where PET-MAD's path was highest, and with springs on any other bond within the adsorbate that was about to part. Its distances from the slab were held too, as a first relaxation slid away from that point or was otherwise unsound. ", "reaction_energy_eV": {"rev-vdW-DF2": -0.83, "r²SCAN+rVV10": -0.66, "optB88-vdW": -0.71, "RPBE": -0.27, "range": "0.56 eV, 91% of their mean size (0.17 eV without RPBE)", "signs": "agree"}, "in_rev-vdW-DF2": {"apart": {"SiBr3CH3*": "Br to 1 Ti (×2)", "SiBr3*": "Br to 1 Ti (×2); Si to 1 Ti", "CH3*": "C to 1 Si and 2 Ti; H to 1 Ti"}, "at_the_top": {"bonds_to_the_slab_Å": {"C1–Ti(s)": [2.59], "Si5–Ti(s)": [2.7], "Br6–Ti(s)": [2.62], "Br8–Ti(s)": [2.52]}, "own_bonds_Å": {"C1–H2": 1.12, "C1–H3": 1.09, "C1–H4": 1.1, "Si5–Br6": 2.57, "Si5–Br7": 2.32, "Si5–Br8": 2.78}, "bader_charge_e": -1.11, "bader_charges_e": {"C1": -0.45, "H2": -0.06, "H3": 0.04, "H4": 0.04, "Si5": 0.96, "Br6": -0.54, "Br7": -0.57, "Br8": -0.53}, "work_function_eV": {"clean": 4.59, "with_it": 5.31}, "d_band_centre_of_the_bonded_atoms_when_clean_eV": 1.02, "largest_move_of_a_slab_atom_Å": 0.22, "wavenumbers_cm-1": "281i 29 42 49 71 80 91 103 114 140 154 185 219 256 302 356 533 572 1116 1321 1388 2704 2996 3076", "structure_Å": "C1 0.00 0.00 2.28; H2 0.97 -0.25 1.76; H3 0.17 0.89 2.90; H4 -0.20 -0.88 2.90; Si5 -2.45 0.20 1.90; Br6 -3.04 -2.26 2.35; Br7 -2.42 0.84 4.13; Br8 -5.17 0.72 2.14; Ti(s) 0.45 0.46 -0.22; Ti(s) -2.61 0.33 -0.79; Ti(s) -3.25 -2.81 -0.21; Ti(s) -5.53 1.57 -0.21"}}, "notes": ["SiBr3CH3* is taken as it lands from the gas, with no full bond from its Si to the slab. A form with one may be much lower, and may be the one in which it lands on another face.", "In RPBE the reactant lies above the free molecule at this structure, so that method's rates here mean little."], "run_times": ["a search for a fragment's poses with the learned potential PET-MAD (72 atoms): 365 s on 16 vCPUs (Intel Xeon).", "a search for a step's saddles with the learned potential PET-MAD (72 atoms): 3,612 s on 16 vCPUs (Intel Xeon).", "rev-vdW-DF2 search for a saddle and its ends in our DFT code, with the learned potential PET-MAD choosing the steps (72 atoms): 7,637 s on 16 vCPUs (Intel Xeon).", "rev-vdW-DF2 relaxation of a slab in our DFT code (64 atoms): 52 s on 16 vCPUs (Intel Xeon).", "rev-vdW-DF2 single point on a slab in our DFT code, with a search for lower electronic states, 3 runs (64 to 72 atoms): 33 to 696 s each on 16 vCPUs (AMD EPYC, Intel Xeon).", "r²SCAN+rVV10 single point on a slab in our DFT code, with a search for lower electronic states, 2 runs (64 to 72 atoms): 89 to 200 s each on 16 vCPUs (AMD EPYC, Intel Xeon).", "optB88-vdW single point on a slab in our DFT code, with a search for lower electronic states, 2 runs (64 to 72 atoms): 36 to 43 s each on 16 vCPUs (AMD EPYC, Intel Xeon).", "RPBE single point on a slab in our DFT code, with a search for lower electronic states, 2 runs (64 to 72 atoms): 33 to 47 s each on 16 vCPUs (AMD EPYC, Intel Xeon).", "searches for saddles and their ends with a learned potential, and not DFT (72 atoms): 30 s on one shared H100.", "rev-vdW-DF2 relaxation of a held top in our DFT code, with the learned potential PET-MAD choosing the steps (72 atoms): 166 s on 16 vCPUs (Intel Xeon).", "rev-vdW-DF2 force constants of an adsorbate by finite differences in our DFT code, 2 runs (72 atoms): 303 to 371 s each on 16 vCPUs (AMD EPYC, Intel Xeon)."]}